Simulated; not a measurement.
{"material": "K(110) on NbB(010) (CrB structure)", "family": "metal films on borides", "design": {"metal": "K(110)", "substrate": "NbB(010)"}, "interface": "K(110) on NbB(010) (CrB structure)", "metal_structure": "bcc", "model": "A clean film on a clean face, at 0 K. It is strained to a common cell with at least six of its atoms to a layer, and never to a smaller one or a multiple of that, even where the two lattices match, so it usually meets the face at many different sites. The work of adhesion is the work to part them, or twice the metal's surface energy if that is less. The contact angle follows from it by the Young–Dupré equation.", "method": "r²SCAN+rVV10 with PAW at 450 eV, in the DFT code. The learned potential PET-MAD searched for the face's reconstruction and the film's placing, and DFT relaxed the lowest that it found, with the ceramic's lower half held and the film's outer layers rigid. There is no dipole correction. Each material's crystal and surface energy, and an insulator's band edges, were calculated once beforehand, and aren't among this design's timed runs.", "check_against_measurements": {"summary": "The work of adhesion was compared with published wetting, mostly read at second hand (Samsonov 1973, Passerone 2006 and 2007, and others). Nearly all is of liquid drops, whose works were divided by 0.78, the median ratio of the liquids' measured tensions to the calculated surface energies. On 18 pairs, changes were 1.21 J/m² off, against 1.36 for predicting none. All 18 were calculated to wet fully, though 13 were measured at over 90°, perhaps on oxidised faces. Each value is then twice the metal's surface energy, whatever the substrate. With one disputed pair, Cu on TiB₂, the method is no better than predicting no change. The height is unchecked. Those pairs are all on TiB₂, ZrB₂ and HfB₂, so the other borides are unchecked, as are films of Sb, Bi and compounds.", "properties": {"work of adhesion": {"bar": "missed, with an error in a change of 1.21 J/m² where at most 0.45 was allowed, and 55% of signs right where 80% were needed", "least_change_taken_as_resolved": "1.3 J/m²"}}}, "caution": "Some of these results are doubtful; see the notes after them.", "work_of_adhesion_J_per_m2": 0.26, "work_to_part_J_per_m2": 0.82, "work_to_part_before_sides_relax_J_per_m2": 0.85, "work_to_part_by_PET_MAD_J_per_m2": 0.49, "given_back_as_sides_relax_J_per_m2": {"film": 0.02, "ceramic": 0.01}, "contact_angle_degrees": 0, "metal_surface_energy_J_per_m2": 0.13, "ceramic_surface_energy_mean_of_both_faces_J_per_m2": 3.72, "first_layer_above_highest_ceramic_atom_angstrom": 3.32, "first_layer_to_nearest_ceramic_atom": {"K–Nb": {"least_angstrom": 3.53, "mean_angstrom": 3.76, "film_atoms": 7, "film_atoms_near_the_least": 6, "near_means_within_angstrom": 0.35}, "K–B": {"least_angstrom": 4.09, "mean_angstrom": 4.21, "film_atoms": 7, "film_atoms_near_the_least": 6, "near_means_within_angstrom": 0.35}}, "in_the_top_angstrom_of_a_cell_of_the_bare_face": "1 Nb and 1 B", "area_angstrom2": 135.4, "film_principal_strains": [-0.0027, -0.0241], "angle_as_laid_between_film_shortest_in_plane_bond_and_face_shortest_repeat_degrees": 24.8, "k_mesh": [6, 1, 1], "crystals": ["NbB is indexed in Cmcm, with a = 3.293 Å, b = 8.729 Å, c = 3.163 Å, as DFT relaxed it. It started from the Crystallography Open Database's entry 1511254, which PET-MAD relaxed first."], "structure_relaxed_by_PET_MAD": {"cell_angstrom": [[-3.293, 3.163, 0.0], [-19.758, -22.141, 0.0], [0.0, 0.0, 32.68]], "elements": ["Nb", "Nb", "Nb", "Nb", "Nb", "Nb", "Nb", "Nb", "Nb", "Nb", "Nb", "Nb", "Nb", "B", "B", "B", "B", "B", "B", "B", "B", "B", "B", "B", "B", "B", "B", "B", "B", "B", "B", "B", "B", "B", "B", "B", "B", "B", "B", "Nb", "Nb", "Nb", "Nb", "Nb", "Nb", "Nb", "Nb", "Nb", "Nb", "Nb", "Nb", "Nb", "Nb", "Nb", "Nb", "Nb", "Nb", "Nb", "Nb", "Nb", "Nb", "Nb", "Nb", "Nb", "Nb", "B", "B", "B", "B", "B", "B", "B", "B", "B", "B", "B", "B", "B", "B", "B", "B", "B", "B", "B", "B", "B", "B", "B", "B", "B", "B", "Nb", "Nb", "Nb", "Nb", "Nb", "Nb", "Nb", "Nb", "Nb", "Nb", "Nb", "Nb", "Nb", "K", "K", "K", "K", "K", "K", "K", "K", "K", "K", "K", "K", "K", "K", "K", "K", "K", "K", "K", "K", "K", "K", "K", "K", "K", "K", "K", "K"], "positions_angstrom": [[-19.758, -16.606, 5.5], [-16.465, -13.444, 5.5], [-16.465, -16.606, 5.5], [-13.172, -10.28, 5.5], [-13.172, -13.444, 5.5], [-9.879, -7.118, 5.5], [-9.879, -10.28, 5.5], [-6.586, -3.955, 5.5], [-6.586, -7.118, 5.5], [-3.293, -0.792, 5.5], [-6.586, -0.792, 5.5], [-19.758, -19.769, 5.5], [-3.293, 2.371, 5.5], [-21.405, -18.187, 6.255], [-18.112, -15.024, 6.255], [-18.112, -18.187, 6.255], [-14.819, -11.861, 6.255], [-14.819, -15.024, 6.255], [-11.526, -8.698, 6.255], [-11.526, -11.861, 6.255], [-8.233, -5.536, 6.255], [-8.233, -8.698, 6.255], [-4.94, -2.373, 6.255], [-8.233, -2.373, 6.255], [-1.647, 0.79, 6.255], [-4.94, 0.79, 6.255], [-18.112, -19.769, 7.205], [-18.112, -13.443, 7.205], [-18.112, -16.606, 7.205], [-14.818, -10.28, 7.205], [-14.818, -13.443, 7.205], [-11.526, -7.117, 7.205], [-11.526, -10.28, 7.205], [-8.232, -3.954, 7.205], [-8.232, -7.117, 7.205], [-4.939, -0.791, 7.205], [-4.939, -3.954, 7.205], [-21.405, -19.769, 7.205], [-1.646, -0.791, 7.205], [-19.758, -18.187, 7.985], [-16.465, -15.024, 7.985], [-16.465, -18.187, 7.985], [-13.172, -11.861, 7.985], [-16.465, -11.861, 7.985], [-9.879, -8.698, 7.985], [-13.172, -8.698, 7.985], [-6.586, -5.535, 7.985], [-9.879, -5.535, 7.985], [-3.293, -2.372, 7.985], [-6.586, -2.372, 7.985], [-19.758, -21.35, 7.985], [-3.293, 0.791, 7.985], [-18.107, -19.767, 9.828], [-14.817, -16.606, 9.823], [-18.122, -16.606, 9.828], [-14.815, -10.279, 9.821], [-14.826, -13.443, 9.822], [-11.518, -7.115, 9.823], [-11.528, -10.28, 9.822], [-8.235, -3.954, 9.825], [-8.229, -7.116, 9.831], [-4.942, -0.789, 9.823], [-4.933, -3.951, 9.825], [-21.402, -19.764, 9.811], [-1.646, -0.791, 9.808], [-19.765, -18.188, 10.615], [-16.469, -15.025, 10.607], [-16.468, -18.188, 10.612], [-13.172, -11.863, 10.604], [-16.468, -11.86, 10.604], [-9.872, -8.699, 10.61], [-13.17, -8.7, 10.607], [-6.585, -5.534, 10.613], [-9.875, -5.535, 10.615], [-3.286, -2.369, 10.611], [-6.581, -2.37, 10.609], [-19.749, -21.349, 10.59], [-3.297, 0.791, 10.593], [-19.766, -16.613, 11.6], [-16.471, -13.443, 11.59], [-16.469, -16.609, 11.573], [-13.17, -10.285, 11.588], [-13.174, -13.443, 11.574], [-9.874, -7.121, 11.588], [-9.874, -10.283, 11.577], [-6.582, -3.953, 11.582], [-6.582, -7.115, 11.593], [-3.291, -0.79, 11.576], [-6.576, -0.784, 11.59], [-19.757, -19.77, 11.574], [-3.291, 2.372, 11.565], [-21.422, -18.21, 12.351], [-18.113, -15.027, 12.333], [-18.112, -18.191, 12.334], [-14.821, -11.864, 12.324], [-14.821, -15.021, 12.33], [-11.522, -8.707, 12.328], [-11.519, -11.869, 12.329], [-8.23, -5.534, 12.35], [-8.223, -8.703, 12.35], [-4.93, -2.368, 12.335], [-8.219, -2.364, 12.329], [-1.639, 0.792, 12.296], [-4.918, 0.811, 12.34], [-33.401, -26.559, 15.715], [-29.109, -25.651, 15.69], [-26.093, -22.497, 15.7], [-24.342, -18.255, 15.692], [-19.783, -16.764, 15.734], [-16.84, -13.143, 15.732], [-36.192, -29.828, 15.689], [-33.174, -30.181, 19.53], [-31.199, -26.21, 19.689], [-29.14, -22.302, 19.532], [-24.045, -21.236, 19.654], [-22.423, -17.006, 19.649], [-20.052, -13.341, 19.527], [-14.794, -12.519, 19.707], [-33.703, -26.75, 23.432], [-28.528, -25.846, 23.432], [-26.647, -21.78, 23.432], [-24.765, -17.713, 23.432], [-19.59, -16.809, 23.432], [-17.708, -12.743, 23.432], [-35.585, -30.817, 23.432], [-32.998, -30.365, 27.18], [-31.116, -26.298, 27.18], [-29.234, -22.232, 27.18], [-24.059, -21.328, 27.18], [-22.177, -17.261, 27.18], [-20.296, -13.195, 27.18], [-15.121, -12.291, 27.18]]}, "structure_relaxed_by_DFT": {"cell_angstrom": [[-3.293, 3.163, 0.0], [-19.758, -22.141, 0.0], [0.0, 0.0, 32.68]], "elements": ["Nb", "Nb", "Nb", "Nb", "Nb", "Nb", "Nb", "Nb", "Nb", "Nb", "Nb", "Nb", "Nb", "B", "B", "B", "B", "B", "B", "B", "B", "B", "B", "B", "B", "B", "B", "B", "B", "B", "B", "B", "B", "B", "B", "B", "B", "B", "B", "Nb", "Nb", "Nb", "Nb", "Nb", "Nb", "Nb", "Nb", "Nb", "Nb", "Nb", "Nb", "Nb", "Nb", "Nb", "Nb", "Nb", "Nb", "Nb", "Nb", "Nb", "Nb", "Nb", "Nb", "Nb", "Nb", "B", "B", "B", "B", "B", "B", "B", "B", "B", "B", "B", "B", "B", "B", "B", "B", "B", "B", "B", "B", "B", "B", "B", "B", "B", "B", "Nb", "Nb", "Nb", "Nb", "Nb", "Nb", "Nb", "Nb", "Nb", "Nb", "Nb", "Nb", "Nb", "K", "K", "K", "K", "K", "K", "K", "K", "K", "K", "K", "K", "K", "K", "K", "K", "K", "K", "K", "K", "K", "K", "K", "K", "K", "K", "K", "K"], "positions_angstrom": [[-19.758, -16.606, 5.5], [-16.465, -13.444, 5.5], [-16.465, -16.606, 5.5], [-13.172, -10.28, 5.5], [-13.172, -13.444, 5.5], [-9.879, -7.118, 5.5], [-9.879, -10.28, 5.5], [-6.586, -3.955, 5.5], [-6.586, -7.118, 5.5], [-3.293, -0.792, 5.5], [-6.586, -0.792, 5.5], [-19.758, -19.769, 5.5], [-3.293, 2.371, 5.5], [-21.405, -18.187, 6.255], [-18.112, -15.024, 6.255], [-18.112, -18.187, 6.255], [-14.819, -11.861, 6.255], [-14.819, -15.024, 6.255], [-11.526, -8.698, 6.255], [-11.526, -11.861, 6.255], [-8.233, -5.536, 6.255], [-8.233, -8.698, 6.255], [-4.94, -2.373, 6.255], [-8.233, -2.373, 6.255], [-1.647, 0.79, 6.255], [-4.94, 0.79, 6.255], [-18.112, -19.769, 7.205], [-18.112, -13.443, 7.205], [-18.112, -16.606, 7.205], [-14.818, -10.28, 7.205], [-14.818, -13.443, 7.205], [-11.526, -7.117, 7.205], [-11.526, -10.28, 7.205], [-8.232, -3.954, 7.205], [-8.232, -7.117, 7.205], [-4.939, -0.791, 7.205], [-4.939, -3.954, 7.205], [-21.405, -19.769, 7.205], [-1.646, -0.791, 7.205], [-19.758, -18.187, 7.985], [-16.465, -15.024, 7.985], [-16.465, -18.187, 7.985], [-13.172, -11.861, 7.985], [-16.465, -11.861, 7.985], [-9.879, -8.698, 7.985], [-13.172, -8.698, 7.985], [-6.586, -5.535, 7.985], [-9.879, -5.535, 7.985], [-3.293, -2.372, 7.985], [-6.586, -2.372, 7.985], [-19.758, -21.35, 7.985], [-3.293, 0.791, 7.985], [-18.107, -19.77, 9.872], [-14.82, -16.605, 9.864], [-18.118, -16.608, 9.869], [-14.818, -10.281, 9.864], [-14.826, -13.443, 9.865], [-11.521, -7.118, 9.868], [-11.529, -10.282, 9.866], [-8.235, -3.954, 9.869], [-8.232, -7.117, 9.876], [-4.944, -0.79, 9.866], [-4.934, -3.952, 9.867], [-21.402, -19.769, 9.86], [-1.648, -0.79, 9.859], [-19.762, -18.189, 10.645], [-16.469, -15.025, 10.634], [-16.465, -18.189, 10.638], [-13.174, -11.864, 10.634], [-16.47, -11.86, 10.63], [-9.877, -8.701, 10.636], [-13.174, -8.701, 10.629], [-6.587, -5.535, 10.638], [-9.879, -5.536, 10.646], [-3.291, -2.371, 10.639], [-6.584, -2.371, 10.631], [-19.753, -21.35, 10.618], [-3.296, 0.79, 10.614], [-19.76, -16.613, 11.596], [-16.474, -13.44, 11.58], [-16.466, -16.606, 11.582], [-13.172, -10.289, 11.581], [-13.175, -13.442, 11.569], [-9.88, -7.12, 11.588], [-9.88, -10.283, 11.571], [-6.584, -3.953, 11.571], [-6.585, -7.116, 11.588], [-3.295, -0.792, 11.563], [-6.581, -0.783, 11.587], [-19.756, -19.77, 11.57], [-3.294, 2.374, 11.551], [-21.424, -18.209, 12.379], [-18.114, -15.027, 12.365], [-18.106, -18.191, 12.365], [-14.828, -11.865, 12.36], [-14.825, -15.013, 12.362], [-11.532, -8.705, 12.353], [-11.518, -11.872, 12.363], [-8.231, -5.533, 12.378], [-8.233, -8.703, 12.378], [-4.944, -2.368, 12.364], [-8.221, -2.367, 12.354], [-1.649, 0.794, 12.32], [-4.917, 0.809, 12.365], [-33.408, -26.586, 15.715], [-29.106, -25.608, 15.715], [-26.092, -22.537, 15.671], [-24.318, -18.195, 15.827], [-19.724, -16.709, 15.682], [-16.925, -13.21, 15.669], [-36.214, -29.812, 15.642], [-33.116, -30.21, 19.57], [-31.186, -26.218, 19.727], [-29.161, -22.285, 19.57], [-24.058, -21.286, 19.696], [-22.364, -17.016, 19.691], [-20.042, -13.335, 19.531], [-14.839, -12.471, 19.681], [-33.7, -26.749, 23.439], [-28.525, -25.845, 23.439], [-26.643, -21.778, 23.439], [-24.762, -17.712, 23.439], [-19.587, -16.808, 23.439], [-17.705, -12.741, 23.439], [-35.582, -30.815, 23.439], [-32.994, -30.364, 27.188], [-31.112, -26.297, 27.188], [-29.231, -22.23, 27.188], [-24.056, -21.326, 27.188], [-22.174, -17.26, 27.188], [-20.292, -13.193, 27.188], [-15.118, -12.29, 27.188]]}, "work_of_adhesion_is_capped": "The calculated work to part is larger than the metal's own work of cohesion, so the work of adhesion is the latter. The work to part is the interface's, and a margin of under about 0.1 J/m² doesn't settle which would break first.", "notes_on_the_results": {"warnings": ["The first layer's atoms have moved sideways against one another by 0.8 Å in rms, so that layer has turned or rearranged under the rest of the film, and the results are for that structure. In PET-MAD this placing takes 0.49 J/m² to part, against a median of 0.48 for all 16."]}, "run_times": ["search of a film's placings with PET-MAD (132 atoms): 59 s on 16 vCPUs (Intel Xeon).", "r²SCAN+rVV10 relaxation of a slab, 5 runs (28 to 132 atoms): 41 to 339 s each on 16 vCPUs (Intel Xeon)."]}